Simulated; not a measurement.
{"formula": "Ca2BiGaO6", "space_group": "P2_1/c", "property": "Seebeck coefficient against doping and temperature", "of": {"carriers": "electrons"}, "method": {"name": "Boltzmann equation at a constant relaxation time, on HSE06's bands with spin–orbit coupling, as our own script fitted them to its levels and r²SCAN's", "program": "The DFT code and BoltzTraP2 26.3.1", "known_error": "In our only tests with gaps over 1 eV in r²SCAN, on three oxides and TiCoSb, whose gaps reach 2.2 eV, it fell short of all 14 measured coefficients, typically by a third."}, "notes": ["BoltzTraP2 interpolated the bands from 196 k-points that symmetry leaves distinct, and misses further points near the edges by about 4 meV.", "Each mass is that of one parabolic band with as many electrons and the same conductivity or Seebeck coefficient.", "The values without an axis are for grains of all orientations side by side. In so low a symmetry the axes are the conductivity's principal ones, which are found anew at each doping and temperature.", "While one sign of carrier conducts, the coefficient depends on how the relaxation time changes with energy, and not on its length. The second set of values has scattering in proportion to the density of states, which in doped crystals missed measurements by more, nearly always falling short, and sometimes had the wrong sign.", "The highest power factor is sought among the dopings of 10¹⁷ to 10²¹ per cm³ that give the coefficient the carriers' own sign, and leave the Fermi level within 0.5 eV of the gap.", "Doping only moves the Fermi level in the static crystal's bands, which is crude at 10²¹ per cm³. Phonon drag and polarons are left out, and whether the crystal can be so doped or so heated isn't calculated.", "The remaining notes are on the crystal's structure and ground state.", "The gap in r²SCAN is typically 20 to 30% too narrow, by our tests."], "caution": "Some of these results are doubtful; see the notes after them.", "values": {"net_doping_per_cm3": [1e+18, 1e+19, 1e+20, 1e+21], "seebeck_coefficient_microvolt_per_K": {"300 K": [-409, -218, -73, null], "600 K": [-501, -305, -131, null], "900 K": [-556, -360, -175, null]}, "seebeck_coefficient_with_scattering_by_density_of_states_microvolt_per_K": {"300 K": [-359, -173, -45, null], "600 K": [-449, -254, -89, null], "900 K": [-501, -305, -126, null]}, "seebeck_coefficient_by_axis_microvolt_per_K": {"best conducting": {"300 K": [-409, -218, -73, null], "600 K": [-501, -306, -132, null], "900 K": [-557, -360, -176, null]}, "second": {"300 K": [-409, -218, -72, null], "600 K": [-500, -304, -130, null], "900 K": [-555, -358, -174, null]}, "third": {"300 K": [-410, -219, -73, null], "600 K": [-502, -306, -131, null], "900 K": [-557, -360, -176, null]}}, "conductivity_over_relaxation_time_1e18_per_ohm_m_s": {"300 K": [0.053, 0.52, 4.9, null], "600 K": [0.05, 0.5, 4.8, null], "900 K": [0.048, 0.48, 4.6, null]}, "conductivity_over_relaxation_time_by_axis_1e18_per_ohm_m_s": {"best conducting": {"300 K": [0.062, 0.61, 5.7, null], "600 K": [0.059, 0.59, 5.6, null], "900 K": [0.056, 0.56, 5.4, null]}, "second": {"300 K": [0.052, 0.51, 4.8, null], "600 K": [0.049, 0.49, 4.6, null], "900 K": [0.046, 0.46, 4.4, null]}, "third": {"300 K": [0.045, 0.45, 4.2, null], "600 K": [0.043, 0.43, 4.1, null], "900 K": [0.041, 0.41, 3.9, null]}}, "fermi_level_above_the_conduction_band_bottom_eV": {"300 K": [-0.06, 0.01, 0.14, null], "600 K": [-0.17, -0.05, 0.12, null], "900 K": [-0.31, -0.12, 0.09, null]}, "conductivity_mass_in_electron_masses": {"300 K": [0.53, 0.54, 0.58, null], "600 K": [0.56, 0.56, 0.59, null], "900 K": [0.59, 0.59, 0.61, null]}, "seebeck_mass_in_electron_masses": {"300 K": [0.52, 0.52, 0.54, null], "600 K": [0.53, 0.53, 0.54, null], "900 K": [0.54, 0.54, 0.55, null]}, "highest_power_factor_over_relaxation_time_1e10_W_per_m_K2_s": {"300 K": 2.9, "600 K": 8.2, "900 K": 15}, "doping_at_that_power_factor_per_cm3": {"300 K": 3e+19, "600 K": 1e+20, "900 K": 2e+20}, "seebeck_coefficient_at_that_power_factor_microvolt_per_K": {"300 K": -134, "600 K": -133, "900 K": -134}, "gap_of_these_bands_eV": 2.77}, "structure": {"cell": {"a": 5.487, "b": 5.65, "c": 9.539, "beta": 124.71}, "sites": [["Ca", "4e", 0.2663, 0.0554, 0.7512], ["Bi", "2a", 0, 0, 0], ["Ga", "2d", 0.5, 0, 0.5], ["O", "4e", 0.1553, 0.0369, 0.2575], ["O", "4e", 0.2585, 0.6955, 0.0529], ["O", "4e", 0.3626, 0.2083, 0.0536]], "relaxed_in": "r²SCAN", "starting_structure": "a calculated one from the Alexandria database"}, "ground_state": {"method": "r²SCAN", "program": "dft", "energy_above_hull_meV_per_atom": 8, "magnetic_order": "none"}, "notes_on_the_results": {"notes": ["The bands are r²SCAN's, corrected by a fit to HSE06's own levels at 50 k-points. Near the edges the fit misses a point that is left out of it by about 17 meV, on average.", "The bands have a gap of 2.77 eV, against a gap of 1.93 eV in r²SCAN with spin–orbit coupling.", "Within 0.3 eV of their bottom, the conduction bands have minima at Γ (one valley). Near the valence band's top the fit misses one of HSE06's own levels by 61 meV.", "A null Seebeck coefficient at one doping is where the Fermi level would lie over 0.5 eV beyond the gap, which wasn't calculated."]}, "run_times": {"this_property": ["r²SCAN+SOC single point with band energies, 7 runs (20 atoms, 36 k-points): from 14 s (bands at 8 k-points) to 78 s (bands at 77 k-points) on 16 vCPUs (Intel Xeon), summing to 5.1 min.", "Gaussian-process model of a hybrid's correction to the bands, 4 runs: 1 to 3 s each on 4 vCPUs (AMD EPYC), summing to 8 s.", "HSE06+SOC single point with band energies, 4 runs (20 atoms, 18 k-points, light settings): from 2.5 min (bands at 9 k-points) to 3.5 min (bands at 12 k-points) on 16 vCPUs (Intel Xeon), summing to 12 min.", "BoltzTraP2, band interpolation and Boltzmann transport (20 atoms, 20 bands, 196 irreducible k-points): 5 s on 4 vCPUs (AMD EPYC).", "BoltzTraP2, band interpolation and search for valleys (20 atoms, 20 bands, 196 irreducible k-points): 3 s on 4 vCPUs (AMD EPYC).", "Together these used 4.5 vCPU-hours."]}}